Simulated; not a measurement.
{"formula": "Y2AuZn", "space_group": "P4/mmm", "property": "Mössbauer parameters", "of": {"nucleus": "197Au"}, "method": {"name": "r²SCAN", "program": "dft", "known_error": "Those of linear gold(I) were 11 to 38% too small, and those of square-planar gold(III) up to 1.9 mm/s off, most of all where the measured one is near zero."}, "notes": ["Spin–orbit coupling is left out, which can move the gradients at and beside Au. In our tests it moved some heavy elements' by next to nothing, and Bi's in Bi₂Se₃ by over half.", "The line was fitted to shifts from −1.47 to +2.45 mm/s, so one outside that range may be further off."], "values": {"sites": {"Au": {"isomer_shift_mm_per_s": null, "quadrupole_splitting_mm_per_s": -0.95, "Vzz_1e21_V_per_m2": -8.92, "asymmetry": 0, "Vzz_axis": "along c"}}}, "structure": {"cell": {"a": 3.594, "c": 7.053}, "sites": [["Y", "2g", 0, 0, 0.2507], ["Au", "1c", 0.5, 0.5, 0], ["Zn", "1d", 0.5, 0.5, 0.5]], "relaxed_in": "r²SCAN", "starting_structure": "a calculated one from the Open Quantum Materials Database"}, "ground_state": {"method": "r²SCAN", "program": "dft", "energy_above_hull_meV_per_atom": 16, "magnetic_order": "none"}, "notes_on_the_results": {"notes": ["The parameters are for atoms at rest. Velocities are for the γ ray of 77.3 keV. The splitting has the sign of eQVzz, for the ground level's tabulated quadrupole moment Q of +547 mb (Stone, IAEA, INDC(NDS)-0833, 2021).", "At Au the isomer shift comes out as +5.91 mm/s.", "By Löwdin's projections in the DFT code, Au's d orbitals hold 9.59 electrons, and dxy + dx²−y² − (dxz + dyz)/2 − dz² is +0.01, with z along the axis of Vzz. These counts move charge from anions to cations, so they compare only between sites with like neighbours, and to about 0.03 electron. A positive imbalance makes Vzz more positive, but uneven p orbitals, which aren't counted, often outweigh it.", "The isomer shift is against a source in Pt, from the density at the nucleus by a straight line that is fitted to the measured shifts of 12 sites. It misses those by nearly a fifth of their range, so the shift isn't given as a value."]}, "run_times": {"this_property": ["r²SCAN single point with electric field gradients (4 atoms, 10,648 k-points): 2.0 min on 4 vCPUs (Intel Xeon).", "r²SCAN single point with electric field gradients on a coarser k-mesh as a check (4 atoms, 4,096 k-points): 21 s on 4 vCPUs (Intel Xeon).", "r²SCAN single point (4 atoms, 2,366 k-points): 17 s on 4 vCPUs (AMD EPYC).", "Together these used 10 vCPU-minutes."]}}